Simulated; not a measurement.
{"material": "InBi on GaN(0001)", "family": "contacts to nitride semiconductors", "design": {"semiconductor": "GaN", "face": "(0001)", "contact": "InBi"}, "name": "InBi on GaN(0001)", "semiconductor": "GaN", "semiconductor_face": "(0001)", "contact": "InBi", "contact_structure": "relaxed from COD 9008957", "contact_space_group": "P4/nmm", "spin": "none, so any magnetic order is left out", "terminating_element": null, "segregated_element": null, "method": "Periodic cells of alternating semiconductor and contact, each with two interfaces and its own orientation of the contact, which takes the strain. The learned potential PET-MAD chose each cell's endings and arrangement. Our DFT code then relaxed all but the semiconductor's middle in r²SCAN (PAW, 480 eV). A barrier joins r²SCAN's Fermi level to the bulk's HSE06 band edges through the electrostatic potential in that middle, with spin–orbit coupling in the valence edge. It is the named face's, and the interface energy is the mean of that face's and the opposite one's. The interface energy is against the bulk semiconductor and the strained contact, whose strain energy is the learned potential's, at the chemical potentials given, which are in the middle of any range that is left free, and against the pure element for any added atoms. That with no reservoir has each cell at the potentials that favour it least, of those that the two crystals allow. A relaxation has settled once its forces are under 0.12 eV/Å and the next step promises under 0.03 eV, or once they are under 0.35 eV/Å and two steps have gained under 0.03 eV.", "check_against_measurements": {"summary": "This method failed its comparison with measurements on such contacts. Against published electron barriers of 13 contacts on GaN and AlN, it was 1.16 eV off (root mean square), though studies of n-type and p-type layers differ by more than that among themselves. Within one study, the difference between two contacts was 1.00 eV off, which is worse than the 0.42 eV of predicting none. AlGaN₂, BN, most compounds and interface energies are unchecked. That comparison came before the search was made to favour stoichiometric faces, and a rerun of most of its cases was still worse than predicting none. The calculated gaps of GaN and AlN are 3.15 and 5.61 eV, against a measured 3.43 (Liu et al., MRS Proceedings) and 6.02 (Physical Review B 82, 075208, 2010). So these values are this method's, and aren't known to be a real contact's.", "properties": {}}, "notes": ["with one cell, the barrier is that of the arrangement found, and another search could give a different one", "on this polar face the barrier is rough, as the potential's slope in the semiconductor's middle is followed in a straight line to the face", "every interface is clean and at 0 K; the search lets the outer 3 to 4 Å of each crystal mix, which for a reactive metal can take up most or all of the contact, as that may be only 11 Å thick", "the search is short and can miss the lowest arrangement, and the barriers have no image lowering or band bending", "the k-mesh is shifted to leave out the zone's centre, so states at a band's very edge aren't sampled; a negative barrier means that the Fermi level lies in the band, and its size is rough", "VASP supplied the band edges' small steps from the k-mesh to the true extrema, and the spin–orbit shift", "in choosing the cells, any more or less N than a stoichiometric face has was priced at whichever end of the semiconductor's range of chemical potentials favours it least", "the search could add or remove outer atoms, so the element that meets the contact needn't be the one that usually ends this face"], "electron_barrier_eV": 0.76, "hole_barrier_eV": 2.4, "hse06_band_gap_eV": 3.15, "interface_energy_J_per_m2": 1.3, "interface_energy_with_no_reservoir_J_per_m2": 1.31, "values_are": "means over the cells", "cells_without_a_result": 0, "barrier_standard_error_eV": 0.27, "barrier_standard_error_is": "from the 0.27 eV by which such a contact's cells usually scatter", "chemical_potentials_against_the_elements_eV": {"Ga": -0.65, "N": -0.65, "In": -0.03, "Bi": -0.03}, "cells": [{"contact_face": "(100)", "contact_strains_percent": [3.3, -1.6], "area_angstrom2": 52.8, "formula": "Bi13Ga54In16N54", "electron_barrier_eV": 0.76, "hole_barrier_eV": 2.4, "interface_energy_J_per_m2": 1.3, "rough_electron_barrier_at_the_opposite_face_eV": 1.67, "k_mesh": [6, 4, 1], "largest_force_eV_per_angstrom": 0.101, "relaxation_settled": true, "thickest_mixed_layer_angstrom": 0.0, "contact_atoms": 29, "contact_atoms_over_3.6_angstrom_from_the_semiconductors": 19, "structure_from_the_learned_potential": {"lattice_angstrom": [[0.0, 5.523, 0.0], [-9.565, 0.0, 0.0], [2.26, 0.409, 41.047]], "species": ["Bi", "Bi", "In", "In", "In", "Bi", "In", "In", "In", "N", "N", "N", "N", "N", "N", "Ga", "Ga", "Ga", "Ga", "Ga", "Ga", "N", "N", "N", "N", "N", "N", "Ga", "Ga", "Ga", "Ga", "Ga", "Ga", "N", "N", "N", "N", "N", "N", "Ga", "Ga", "Ga", "Ga", "Ga", "Ga", "N", "N", "N", "N", "N", "N", "Ga", "Ga", "Ga", "Ga", "Ga", "Ga", "N", "N", "N", "N", "N", "N", "Ga", "Ga", "Ga", "Ga", "Ga", "Ga", "N", "N", "N", "N", "N", "N", "Ga", "Ga", "Ga", "Ga", "Ga", "Ga", "N", "N", "N", "N", "N", "N", "Ga", "Ga", "Ga", "Ga", "Ga", "Ga", "N", "N", "N", "N", "N", "N", "Ga", "Ga", "Ga", "Ga", "Ga", "Ga", "N", "N", "N", "Ga", "N", "N", "N", "Ga", "Ga", "Ga", "Ga", "Ga", "Bi", "In", "In", "Bi", "In", "In", "Bi", "Bi", "In", "In", "Bi", "Bi", "Bi", "Bi", "In", "In", "In", "In", "Bi", "Bi"], "cartesian_positions_angstrom": [[-1.019, 0.055, -15.921], [-5.732, 0.12, -16.112], [-3.445, 2.152, -15.534], [-6.436, 0.033, -12.949], [-9.458, 0.021, -12.958], [-3.166, 5.464, -12.899], [-1.484, 2.765, -12.917], [-4.909, 2.8, -12.925], [-7.973, 2.793, -12.87], [-9.563, 0.002, -10.696], [-6.374, 0.004, -10.689], [-1.59, 2.76, -10.678], [-4.78, 2.761, -10.693], [-3.185, 5.518, -10.644], [-7.969, 2.765, -10.652], [-3.185, 1.863, -10.056], [-7.967, 4.609, -10.052], [-1.566, 4.594, -10.048], [-4.802, 4.595, -10.049], [-9.561, 1.837, -10.049], [-6.374, 1.838, -10.051], [-3.187, 1.843, -8.103], [-4.782, 4.602, -8.098], [-1.589, 4.603, -8.097], [0.001, 1.839, -8.095], [-7.969, 4.606, -8.097], [-6.371, 1.841, -8.097], [-7.968, 2.763, -7.465], [-3.186, 0.001, -7.464], [-4.78, 2.761, -7.459], [-1.592, 2.761, -7.46], [-9.561, 0.002, -7.456], [-6.376, 0.002, -7.458], [-6.375, 0.0, -5.507], [-7.97, 2.762, -5.51], [-3.187, 0.0, -5.512], [-4.781, 2.762, -5.508], [0.001, 0.0, -5.506], [-1.594, 2.761, -5.509], [-7.969, 4.602, -4.869], [0.002, 1.842, -4.87], [-4.78, 4.603, -4.87], [-6.376, 1.842, -4.87], [-1.593, 4.602, -4.87], [-3.187, 1.841, -4.869], [-7.971, 4.602, -2.917], [0.0, 1.841, -2.917], [-4.783, 4.602, -2.917], [-6.377, 1.841, -2.917], [-1.594, 4.602, -2.917], [-3.188, 1.841, -2.917], [-6.377, 0.0, -2.277], [-7.971, 2.761, -2.277], [-3.188, 0.0, -2.277], [-4.783, 2.761, -2.277], [0.0, 0.0, -2.277], [-1.594, 2.761, -2.277], [-6.377, 0.0, -0.32], [-7.971, 2.761, -0.32], [-3.188, 0.0, -0.32], [-4.783, 2.761, -0.32], [0.0, 0.0, -0.32], [-1.594, 2.761, -0.32], [-7.971, 4.602, 0.32], [0.0, 1.841, 0.32], [-4.783, 4.602, 0.32], [-6.377, 1.841, 0.32], [-1.594, 4.602, 0.32], [-3.188, 1.841, 0.32], [-7.971, 4.602, 2.277], [0.0, 1.841, 2.277], [-4.783, 4.602, 2.277], [-6.377, 1.841, 2.277], [-1.594, 4.602, 2.277], [-3.188, 1.841, 2.277], [-6.377, 0.0, 2.917], [-7.971, 2.761, 2.917], [-3.188, 0.0, 2.917], [-4.783, 2.761, 2.917], [0.0, 0.0, 2.917], [-1.594, 2.761, 2.917], [-6.378, -0.002, 4.88], [-7.98, 2.759, 4.881], [-3.179, 0.0, 4.88], [-4.777, 2.758, 4.881], [-0.012, -0.0, 4.88], [-1.595, 2.764, 4.886], [-7.984, 4.606, 5.484], [-0.011, 1.835, 5.508], [-4.771, 4.606, 5.484], [-6.378, 1.846, 5.482], [-1.595, 4.599, 5.527], [-3.179, 1.835, 5.508], [-4.768, 4.61, 7.449], [-7.99, 4.61, 7.451], [-0.015, 1.829, 7.482], [-3.177, 1.828, 7.482], [-1.596, 4.598, 7.51], [-6.38, 1.852, 7.456], [-6.379, 5.511, 8.004], [-4.764, 2.772, 8.033], [-7.995, 2.773, 8.037], [-3.19, -0.002, 8.134], [-0.003, -0.002, 8.135], [-1.597, 2.756, 8.134], [-6.38, 5.534, 9.967], [-4.786, 2.775, 10.008], [-7.979, 2.775, 10.016], [-6.382, 1.851, 10.368], [-1.598, 2.736, 10.111], [-3.213, 5.504, 10.133], [-9.55, 5.505, 10.133], [-7.934, 4.595, 10.726], [-4.829, 4.593, 10.72], [-9.551, 1.835, 10.768], [-3.213, 1.836, 10.768], [-1.599, 4.573, 10.792], [-6.396, 4.795, 13.151], [-3.725, 2.708, 13.28], [-9.071, 2.678, 13.314], [-1.595, 4.944, 13.574], [-6.459, 2.983, 15.613], [-1.661, 2.906, 15.877], [-4.13, 1.072, 15.792], [-8.807, 1.056, 15.893], [-4.024, 2.999, 18.145], [-8.765, 2.998, 18.234], [-6.36, 4.932, 18.046], [-1.582, 4.877, 18.315], [-4.249, 0.964, 20.395], [-8.986, 1.113, 20.64], [-6.475, 2.998, 20.486], [-1.792, 2.944, 20.682], [-3.879, 2.753, 22.998], [-8.236, 2.721, 23.206], [-6.056, 4.842, 22.921], [-1.164, 4.701, 23.269]]}, "structure_relaxed_in_r2scan": {"lattice_angstrom": [[0.0, 5.523, 0.0], [-9.565, 0.0, 0.0], [2.232, 0.271, 41.24]], "species": ["Bi", "Bi", "In", "In", "In", "Bi", "In", "In", "In", "N", "N", "N", "N", "N", "N", "Ga", "Ga", "Ga", "Ga", "Ga", "Ga", "N", "N", "N", "N", "N", "N", "Ga", "Ga", "Ga", "Ga", "Ga", "Ga", "N", "N", "N", "N", "N", "N", "Ga", "Ga", "Ga", "Ga", "Ga", "Ga", "N", "N", "N", "N", "N", "N", "Ga", "Ga", "Ga", "Ga", "Ga", "Ga", "N", "N", "N", "N", "N", "N", "Ga", "Ga", "Ga", "Ga", "Ga", "Ga", "N", "N", "N", "N", "N", "N", "Ga", "Ga", "Ga", "Ga", "Ga", "Ga", "N", "N", "N", "N", "N", "N", "Ga", "Ga", "Ga", "Ga", "Ga", "Ga", "N", "N", "N", "N", "N", "N", "Ga", "Ga", "Ga", "Ga", "Ga", "Ga", "N", "N", "N", "Ga", "N", "N", "N", "Ga", "Ga", "Ga", "Ga", "Ga", "Bi", "In", "In", "Bi", "In", "In", "Bi", "Bi", "In", "In", "Bi", "Bi", "Bi", "Bi", "In", "In", "In", "In", "Bi", "Bi"], "cartesian_positions_angstrom": [[-1.312, 0.473, -15.872], [-5.781, 0.288, -16.217], [-3.608, 2.384, -15.626], [-6.373, -0.041, -12.911], [-9.478, -0.04, -12.923], [-3.188, 5.462, -12.875], [-1.555, 2.755, -12.967], [-4.819, 2.772, -12.947], [-7.945, 2.746, -12.865], [-9.558, -0.013, -10.682], [-6.37, -0.009, -10.671], [-1.588, 2.743, -10.701], [-4.769, 2.749, -10.704], [-3.184, 5.513, -10.62], [-7.961, 2.75, -10.655], [-3.178, 1.853, -10.055], [-7.964, 4.595, -10.05], [-1.567, 4.575, -10.053], [-4.796, 4.578, -10.044], [-9.562, 1.827, -10.062], [-6.363, 1.829, -10.058], [-3.184, 1.837, -8.09], [-4.78, 4.59, -8.086], [-1.588, 4.592, -8.092], [0.003, 1.833, -8.094], [-7.967, 4.596, -8.088], [-6.368, 1.835, -8.092], [-7.967, 2.753, -7.469], [-3.183, -0.007, -7.469], [-4.778, 2.752, -7.456], [-1.588, 2.752, -7.461], [-9.561, -0.006, -7.464], [-6.374, -0.006, -7.463], [-6.374, -0.004, -5.504], [-7.969, 2.756, -5.507], [-3.186, -0.004, -5.507], [-4.78, 2.757, -5.5], [0.002, -0.004, -5.504], [-1.592, 2.757, -5.503], [-7.969, 4.598, -4.875], [0.003, 1.838, -4.874], [-4.78, 4.6, -4.874], [-6.376, 1.838, -4.874], [-1.592, 4.599, -4.875], [-3.186, 1.837, -4.874], [-7.971, 4.602, -2.917], [0.0, 1.841, -2.917], [-4.783, 4.602, -2.917], [-6.377, 1.841, -2.917], [-1.594, 4.602, -2.917], [-3.188, 1.841, -2.917], [-6.377, 0.0, -2.277], [-7.971, 2.761, -2.277], [-3.188, 0.0, -2.277], [-4.783, 2.761, -2.277], [0.0, 0.0, -2.277], [-1.594, 2.761, -2.277], [-6.377, 0.0, -0.32], [-7.971, 2.761, -0.32], [-3.188, 0.0, -0.32], [-4.783, 2.761, -0.32], [0.0, 0.0, -0.32], [-1.594, 2.761, -0.32], [-7.971, 4.602, 0.32], [0.0, 1.841, 0.32], [-4.783, 4.602, 0.32], [-6.377, 1.841, 0.32], [-1.594, 4.602, 0.32], [-3.188, 1.841, 0.32], [-7.971, 4.602, 2.277], [0.0, 1.841, 2.277], [-4.783, 4.602, 2.277], [-6.377, 1.841, 2.277], [-1.594, 4.602, 2.277], [-3.188, 1.841, 2.277], [-6.377, 0.0, 2.917], [-7.971, 2.761, 2.917], [-3.188, 0.0, 2.917], [-4.783, 2.761, 2.917], [0.0, 0.0, 2.917], [-1.594, 2.761, 2.917], [-6.378, -0.006, 4.872], [-7.981, 2.754, 4.871], [-3.179, -0.004, 4.872], [-4.775, 2.754, 4.871], [-0.011, -0.004, 4.872], [-1.595, 2.762, 4.878], [-7.986, 4.6, 5.491], [-0.012, 1.831, 5.515], [-4.77, 4.601, 5.49], [-6.378, 1.843, 5.487], [-1.595, 4.596, 5.536], [-3.179, 1.831, 5.515], [-4.766, 4.6, 7.438], [-7.992, 4.599, 7.44], [-0.016, 1.822, 7.472], [-3.176, 1.823, 7.472], [-1.596, 4.593, 7.503], [-6.38, 1.845, 7.439], [-6.379, 5.501, 8.013], [-4.764, 2.762, 8.052], [-7.996, 2.761, 8.055], [-3.192, -0.009, 8.153], [-0.001, -0.009, 8.153], [-1.596, 2.748, 8.153], [-6.381, 5.515, 9.949], [-4.783, 2.758, 10.006], [-7.981, 2.756, 10.013], [-6.38, 1.829, 10.39], [-1.597, 2.725, 10.103], [-3.216, 5.495, 10.125], [-9.546, 5.494, 10.126], [-7.929, 4.577, 10.746], [-4.834, 4.576, 10.744], [-9.552, 1.823, 10.81], [-3.213, 1.826, 10.811], [-1.599, 4.563, 10.806], [-6.398, 4.869, 13.121], [-3.639, 2.688, 13.297], [-9.154, 2.676, 13.317], [-1.616, 4.976, 13.556], [-6.396, 3.13, 15.661], [-1.602, 2.936, 15.942], [-4.064, 1.12, 15.793], [-8.68, 1.105, 15.842], [-4.064, 3.04, 18.186], [-8.783, 3.048, 18.243], [-6.444, 5.015, 18.116], [-1.66, 4.959, 18.283], [-4.095, 0.989, 20.47], [-8.887, 1.161, 20.696], [-6.387, 3.066, 20.51], [-1.732, 3.038, 20.697], [-3.914, 2.742, 23.002], [-8.149, 2.639, 23.229], [-6.126, 4.834, 23.004], [-1.297, 4.749, 23.412]]}}], "run_times": ["structure search with the learned potential PET-MAD (137 atoms): 509 s on 16 vCPUs (AMD EPYC).", "r²SCAN relaxation in our DFT code (137 atoms): 184 s on 16 vCPUs (AMD EPYC).", "r²SCAN single point in our DFT code (137 atoms): 820 s on 16 vCPUs (AMD EPYC)."]}